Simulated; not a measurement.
{"formula": "YTe", "space_group": "P4/nmm", "property": "band gap", "method": {"name": "HSE06, without phonons or spin–orbit coupling, but for the values that name the coupling", "program": "dft", "known_error": "In our tests HSE06 closed several narrow gaps, of up to 0.3 eV, and an optical one of 0.75 eV. A zero can also be false where the real crystal has a lower symmetry."}, "notes": ["The calculation keeps the crystal's symmetry, so it could miss a gap that needs orbitals or charges to order, or atoms to pair."], "caution": "The crystal's structure or ground state is in some doubt; see the notes after the results.", "structure": {"origin_choice": 2, "cell": {"a": 4.252, "c": 6.372}, "sites": [["Y", "2c", 0.25, 0.25, 0.1924], ["Te", "2c", 0.25, 0.25, 0.7092]], "relaxed_in": "r²SCAN+rVV10", "starting_structure": "a calculated one from the Alexandria database"}, "values": {"band_gap_eV": 0.0, "band_gap_with_spin_orbit_eV": 0.0}, "measured": ["Measured on TeY (Fm-3m): band gap 0 eV (a metal, no gap)."], "ground_state": {"method": "r²SCAN+rVV10", "program": "dft", "energy_above_hull_meV_per_atom": 24, "band_gap_eV": 0.0, "band_gap_with_spin_orbit_eV": 0.0, "magnetic_order": "none"}, "notes_on_the_results": {"notes": ["When HSE06 is made self-consistent with spin–orbit coupling, there is still no gap.", "The remaining notes are on the crystal's structure and ground state.", "The crystal lies 24 meV per atom above another structure of this formula, one built by analogy with a form of ScTe, in space group P6_3/mmc."]}, "run_times": {"this_property": ["HSE06 single point with band energies (4 atoms, 245 k-points, bands at 7 k-points): 23 s on 16 vCPUs (Intel Xeon).", "r²SCAN+SOC single point with band energies (4 atoms, 256 k-points, with a search for the band edges over many further k-points): 6 s on 16 vCPUs (Intel Xeon).", "HSE06+SOC single point with band energies (4 atoms, 245 k-points, bands at 3 k-points): 2.5 min on 16 vCPUs (Intel Xeon).", "r²SCAN single point, 2 runs (4 atoms): 5 s (72 k-points) and 29 s (1,792 k-points) on 4 vCPUs (Intel Xeon).", "r²SCAN single point with band energies (4 atoms, 384 k-points, bands at 186 k-points): 9 s on 4 vCPUs (Intel Xeon).", "Together these used 50 vCPU-minutes."]}}